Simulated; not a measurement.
{"formula": "Sc3FeZn2", "space_group": "P4/mmm", "property": "plasma frequency and Fermi velocity", "method": {"name": "r²SCAN", "program": "The DFT code and BoltzTraP2 26.3.1", "known_error": "In our tests on 28 metals, its plasma frequencies missed the measured ones by 13% in the median and were mostly too high, most of all in the magnets Fe and FeSn, at 1.7 and 2.6 times the measured."}, "notes": ["BoltzTraP2 interpolated the bands from 462 irreducible k-points. The sums over the Fermi surface are at 300 K, without spin–orbit coupling. The plasma frequency is Drude's, unscreened. All electrons are taken to have one mean free path λ, which isn't calculated. Correlations that make electrons heavier are left out.", "These are the figures of the magnetic order that is given, and can change much with that order.", "The remaining notes are on the crystal's structure and ground state.", "r²SCAN puts the magnetic metals Cr, Fe and Co too low in energy beside many of their compounds, so one that has been made can seem unstable, most of all where that element is among its competing phases.", "r²SCAN can give a metal moments that are too large, or that the real one lacks, and can choose the wrong order."], "caution": "The crystal's structure or ground state is in some doubt; see the notes after the results.", "values": {"plasma_frequency_eV": 4.35, "rms_fermi_velocity_1e5_m_per_s": 3.84, "resistivity_times_mean_free_path_1e-16_ohm_m2": 11.3, "lowest_plasma_frequency_eV": 3.4, "highest_plasma_frequency_eV": 4.75, "resistivity_times_mean_free_path_along_best_axis_1e-16_ohm_m2": 9.43, "resistivity_times_mean_free_path_along_worst_axis_1e-16_ohm_m2": 18.7, "spin_polarisation_of_current_percent": 28}, "structure": {"cell": {"a": 3.271, "c": 10.034}, "sites": [["Sc", "1a", 0, 0, 0], ["Sc", "2g", 0, 0, 0.3452], ["Fe", "1d", 0.5, 0.5, 0.5], ["Zn", "2h", 0.5, 0.5, 0.1719]], "relaxed_in": "r²SCAN", "starting_structure": "a calculated one from the Alexandria database"}, "ground_state": {"method": "r²SCAN", "program": "dft", "energy_above_hull_meV_per_atom": 67, "magnetic_order": "ferromagnetic", "kind_of_order_is_decided_in_this_method": false}, "notes_on_the_results": {"notes": ["The plasma frequency is 4.75 eV in the ab plane and 3.40 along c, with a root mean square of 4.35.", "The resistivity times λ is 9.43 × 10⁻¹⁶ Ω m² in the ab plane and 18.7 along c, with a harmonic mean of 11.3.", "The mean plasma frequency is 3.47 eV for the majority spin and 2.62 eV for the minority spin, which add in squares. In these sums the two spins have 0.30 and 0.58 states per eV and atom, with root-mean-square velocities of 5.25 and 2.85 × 10⁵ m/s. With one relaxation time, the current's spin polarisation is 28%, in favour of the majority spin.", "The remaining notes are on the crystal's structure and ground state.", "The magnetic order is undecided, since the lowest states are too close to rank with confidence."]}, "run_times": {"this_property": ["r²SCAN single point with band energies, 5 runs (6 atoms, 968 k-points, spin-polarised): from 12 s (bands at 84 k-points) to 17 s (bands at 462 k-points) on 16 vCPUs (AMD EPYC), summing to 74 s.", "BoltzTraP2, band interpolation and Boltzmann transport, 3 runs (6 atoms, 12 bands): from 13 s (192 irreducible k-points) to 18 s (462 irreducible k-points) on 4 vCPUs (AMD EPYC), summing to 45 s.", "Together these used 23 vCPU-minutes."]}}